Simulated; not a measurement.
{"formula": "Ga5As3S3", "space_group": "Pmm2", "property": "point defect", "of": {"defect": "S on Ga's site", "site": ["Ga", "2h", 0.5, 0.1748, 0.5042]}, "method": {"name": "r²SCAN supercell at one k-point, searched from several starting structures in PBEsol, corrected for its size, and set against HSE06's band edges", "program": "VASP 6.6.1, with our DFT code for the band edges and the permittivity, and pydefect 0.10.1 for the correction", "known_error": "This sort of defect wasn't checked systematically, but donors' levels deeper than 0.1 eV were 0.4 eV from measured ones on average, and anion vacancies' 0.6 eV, and localised holes were up to 0.8 eV too deep; formation energies were 0.5 eV off for Schottky and Frenkel pairs, nearly all in halides, and a like calculation of neutral oxygen vacancies was 0.8 eV off."}, "notes": ["The remaining notes are on the crystal's structure and ground state.", "The gap in r²SCAN is typically 20 to 30% too narrow, by our tests."], "caution": "Some of these results are doubtful; see the notes after them.", "structure": {"cell": {"a": 3.884, "b": 11.606, "c": 5.577}, "sites": [["Ga", "1a", 0, 0, 0], ["Ga", "2g", 0, 0.3454, 0.0274], ["Ga", "2h", 0.5, 0.1748, 0.5042], ["As", "1c", 0.5, 0, 0.2597], ["As", "2g", 0, 0.1767, 0.7627], ["S", "1b", 0, 0.5, 0.7964], ["S", "2h", 0.5, 0.3401, 0.2738]], "relaxed_in": "r²SCAN", "starting_structure": "a calculated one, made by putting other elements into a structure from the Materials Project or the Crystallography Open Database and relaxing it with the learned potential PET-OMat"}, "values": {"host_band_gap_eV": 1.71, "stable_charges": [1, 0, -1, -2, -3], "transition_levels": [{"charges": "+1/0", "above_valence_band_eV": 0.41, "below_conduction_band_eV": 1.3}, {"charges": "0/-1", "above_valence_band_eV": 0.6, "below_conduction_band_eV": 1.11, "kind": "hole localised at the defect"}, {"charges": "-1/-2", "above_valence_band_eV": 1.46, "below_conduction_band_eV": 0.25}, {"charges": "-2/-3", "above_valence_band_eV": 1.6, "below_conduction_band_eV": 0.11}], "formation_energy_with_fermi_level_at_valence_band_top_eV": {"+1": 2.58, "0": 2.99, "-1": 3.59, "-2": 5.05, "-3": 6.65}, "formation_energy_with_fermi_level_in_mid_gap_eV": 2.74, "growth_for_these_energies": {"favours_the_defect": "most", "chemical_potentials_from_elements_at_0_K_eV": {"S": -0.75, "Ga": -0.91}, "in_equilibrium_with": ["the phases into which the crystal would decompose, in its place", "elemental As", "solid GaAs from the Materials Project", "solid Ga₂S₃ from the Materials Project"]}, "opposite_growth": {"chemical_potentials_from_elements_at_0_K_eV": {"S": -0.95, "Ga": -0.6}, "in_equilibrium_with": ["the phases into which the crystal would decompose, in its place", "solid Ga₂S₃ from the Materials Project", "solid GaS from the Materials Project"], "adds_to_formation_energy_eV": 0.51}, "unpaired_electrons": {"+1": 0, "0": 1, "-1": 0, "-2": 1, "-3": 0}}, "ground_state": {"method": "r²SCAN", "program": "our DFT code", "energy_above_hull_meV_per_atom": 20, "magnetic_order": "none"}, "notes_on_the_results": {"notes": ["Charges from +3 to −3 were calculated, in a supercell of 55 atoms whose images lie 9.6 Å apart. There, at one mean-value k-point, away from Γ, VASP relaxed 29 defect structures with PBEsol, and then, with r²SCAN, the best at each charge that the defect held. A relaxation stops, often at its first step in the second functional, once it is predicted to gain under 4 meV more in the first or 8 meV in the second, and that gain is counted. One that runs out of steps may have up to 50 meV left. The size correction (after Kumagai and Oba) uses a static permittivity of 10.2 to 12.7 by axis. Of three sites it is on the one that is lowest at a charge of +3, by 0.02 and 0.25 eV in PBEsol. Its other charges were started only there, and on another site its levels may differ.", "Aligned by the mean electrostatic potential, HSE06's valence-band top lies 0.19 eV below r²SCAN's, and its conduction-band bottom 0.23 eV above r²SCAN's, whose gap is 1.29 eV with the supercell's settings. Unless it is said below, a deep level stays put while those edges move, so its depth changes by that edge's shift.", "At the level (0/−1) the hole is localised on and around one As (one with 3 Ga neighbours). Its energy is taken from the orbital that it empties, in the distorted cell with that orbital filled, since r²SCAN would spread it out, and moves with the valence-band top from r²SCAN to HSE06. In our tests holes that spread this far over their neighbours came out 0.2 to 0.3 eV too deep in a cell of the usual size.", "At a charge of +1, it has 3 As at 2.35 to 2.41 Å, where Ga had 1 S at 2.31 Å and 3 As at 2.42 to 2.44 Å (of which 1 S is now 3.02 Å away). At a charge of −1, it has 2 As at 2.25 Å, where Ga had 1 S at 2.31 Å and 3 As at 2.42 to 2.44 Å (of which 1 As is now 3.29 Å away and 1 S is now 2.89 Å away), and lies 1.1 Å off the site. At a charge of −2, with one unpaired electron and 45% of the atoms' spin on two As, it has 1 S at 2.03 Å and 1 Ga at 2.24 Å, where Ga had 1 S at 2.31 Å and 3 As at 2.42 to 2.44 Å (of which 3 As are now 3.08 to 3.87 Å away), and lies 2.1 Å off the site, and one S atom has moved 1.0 Å off its site. At a charge of −3, it has 1 S at 2.05 Å and 1 Ga at 2.25 Å, where Ga had 1 S at 2.31 Å and 3 As at 2.42 to 2.44 Å (of which 3 As are now 3.06 to 3.57 Å away), and lies 2.0 Å off the site, and one S atom has moved 1.4 Å away from the defect's site. At a charge of 0 the defect has the localised hole. 36% of its orbital is on one As, with 22% on one S nearby. The As's 3 bonds to Ga, of 2.40 Å, lengthen by 0.01 Å. The As moves 0.23 Å relative to those neighbours.", "These energies put the crystal 20 meV per atom above its competing phases of other formulas, which is within the functional's error, so it is taken as level with them, which narrows the chemical potentials' range or fixes them.", "The following capture's numbers are only for information, and aren't settled, since the carrier is loosely trapped, and in GaN such a one's emission came out 0.8 eV too low. At a charge of 0 the defect can capture an electron from the conduction-band bottom, which frees 1.11 eV. The atoms then move, by 4.6 amu^½ Å in mass-weighted distance, and give 0.51 eV to phonons, so the emission peaks at 0.60 eV. Of that relaxation, 0.05 eV is the correction for the cell's size, mostly for the ions' polarisation beyond it. The motion and its forces are only those within the cell. By the forces that set off that motion, the phonons' mean energy is 18 meV, and so the Huang–Rhys factor is 28. That makes the band 0.23 eV wide at half its height in the cold, and 0.39 eV at 300 K. The two states' parabolas cross 0.18 eV up, which is the classical barrier to capture without light. Any error in HSE06's gap passes into these energies.", "That near the conduction-band bottom, and at so high a charge, (−1/−2) and (−2/−3) may not lie in the gap at all, given the error of the correction for the cell's size.", "The level (−2/−3) lies inside r²SCAN's own conduction band, and would leave the gap if it moved with that edge to HSE06's. The charges 0 and −2 are stable by 0.10 eV at most, which is within this method's error, so they may not all be stable. At a charge of −2 and −3 it has moved so far that it is really an interstitial beside a vacancy. Only the nearest neighbours are listed, so longer bonds may be left out."]}, "run_times": {"this_property": ["Our DFT code, r²SCAN single point (11 atoms, 32 k-points): 12 s on 4 vCPUs (Intel Xeon).", "Our DFT code, HSE06 single point with band energies (11 atoms, 64 k-points, bands at 4 k-points): 1.8 min on 16 vCPUs (AMD EPYC).", "Our DFT code, r²SCAN single point with band energies (11 atoms, 72 k-points, bands at 4 k-points): 20 s on 4 vCPUs (Intel Xeon).", "Our DFT code, r²SCAN DFPT Γ-point phonons, permittivity and Born charges with their ground state (11 atoms, 100 k-points, further k-points of its own for the field's response): 2.2 min on 16 vCPUs (Intel Xeon).", "pydefect, finite-size charge corrections, 37 runs: 2 to 5 s each on 4 vCPUs (AMD EPYC), summing to 99 s.", "Its runs, timed or not, include those on the perfect crystal, and any on an element, but not those behind its hull of competing phases."]}}